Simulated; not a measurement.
{"formula": "V6O13", "space_group": "C2/m", "property": "relaxed structure and ground state", "method": {"name": "LAK", "program": "VASP 6.6.1", "in_general": "The crystal is relaxed with density functional theory in VASP, a plane-wave PAW code, using LAK, a meta-GGA functional, with spin. DFT starts from a learned potential's guess (PET-MAD or PET-OMat) where that lies near the starting structure, and from the starting structure too where the guess goes far. A few collinear magnetic orders are tried wherever a moment survives, and the relaxation keeps the starting symmetry unless such an order lowers it. All this is at 0 K, for perfectly ordered crystals, without zero-point energy, spin–orbit coupling, a Hubbard U or long-range dispersion forces. VASP gives the energies, forces and stresses, and our own optimiser moves the atoms and the cell, with the stress corrected for the finite cutoff.", "caveats": ["The ground state's runs didn't search the filling of the open d or f shell, so a state of lower energy, perhaps with a gap, may have been missed."]}, "caution": "Some of these results are doubtful; see the notes after them.", "values": {"volume_Å3_per_atom": 11.65, "density_g_per_cm3": 3.85, "formation_energy_eV_per_atom": -2.637, "band_gap_eV": 0.0, "magnetic_order": "ferromagnetic", "net_spin_moment_μB_per_formula_unit": 4.0, "largest_atomic_spin_moment_μB": 0.8}, "structure": {"cell": {"a": 11.976, "b": 3.668, "c": 10.262, "beta": 100.86}, "sites": [["V", "4i", 0.0874, 0, 0.6401], ["V", "4i", 0.1465, 0, 0.0005], ["V", "4i", 0.2096, 0, 0.3615], ["O", "2a", 0, 0, 0], ["O", "4i", 0.0609, 0, 0.4069], ["O", "4i", 0.1127, 0, 0.8036], ["O", "4i", 0.1752, 0, 0.1983], ["O", "4i", 0.2501, 0, 0.5934], ["O", "4i", 0.3194, 0, 0.9993], ["O", "4i", 0.3789, 0, 0.3845]], "relaxed_in": "LAK", "starting_structure": "a measured one from the Crystallography Open Database", "before_relaxation": {"space_group": "C2/m", "cell": {"a": 11.922, "b": 3.68, "c": 10.138, "beta": 100.87}, "sites": [["V", "4i", 0.0874, 0, 0.6369], ["V", "4i", 0.1482, 0, 0.0004], ["V", "4i", 0.2132, 0, 0.3651], ["O", "2a", 0, 0, 0], ["O", "4i", 0.0626, 0, 0.4086], ["O", "4i", 0.114, 0, 0.8031], ["O", "4i", 0.1782, 0, 0.2006], ["O", "4i", 0.251, 0, 0.5923], ["O", "4i", 0.3212, 0, 0.9948], ["O", "4i", 0.3819, 0, 0.3878]]}}, "measured": ["Measured at an unlisted temperature: a = 11.922 Å, b = 3.680 Å, c = 10.138 Å and β = 100.87° (Dernier, Materials Research Bulletin 9, 955, 1974; COD 1542187). The relaxed volume is 1.4% larger. In the measured cell, the relaxed fractional coordinates put every atom within 0.06 Å of its measured place."], "notes_on_the_results": {"notes": ["Relaxed V₆O₁₃: space group C2/m, 19 atoms in the primitive cell, 11.65 Å³ per atom, 3.85 g/cm³", "Neighbours: V1 has 6 O (5 at 1.65 to 2.09 and 1 at 2.35 Å) [VO₆ octahedron, uneven bonds, angles 74 to 105°]. V2 has 6 O at 1.75 to 2.07 Å [VO₆ octahedron, uneven bonds, angles 77 to 103°]. V3 has 6 O (1 at 1.65, 4 at 1.92 to 2.00 and 1 at 2.34 Å) [VO₆ octahedron, uneven bonds, angles 76 to 104°]. O1 has 2 V at 1.75 Å (180° apart). O2 has 3 V (1 at 1.75, 1 at 1.92 and 1 at 2.35 Å, the nearest two 151° apart). O3 and O4 have 2 V (1 at 1.65 and 1 at 1.99 Å) (176 to 179° apart). O5 has 4 V (2 at 1.93, 1 at 2.09 and 1 at 2.34 Å). O6 and O7 have 3 V at 1.88 to 2.07 Å. The shortest V–V distance is 3.05 Å.", "Formation energy: −2.637 eV per atom, from bcc V (space group Im-3m, antiferromagnetic in LAK, unlike the real metal) and O₂ molecules.", "Magnetism: undecided, since the lowest states are too close to rank with confidence. One has opposed spins and no net moment, and the results here are for another, which is ferromagnetic, with a net moment of 4.00 μB per formula unit (μ₀M = 0.211 T). The pairs that O bridges at over 140° are V–O–V at 3.51 to 3.67 Å (144 to 180°). The moments within atomic spheres, whose radii are about 0.4 of each atom's shortest bond and so grow with it, are V1 0.28, V2 0.80, V3 0.62, O1 −0.16, O2 −0.08, O3 −0.05, O4 −0.09, O6 −0.09 μB.", "This is the lowest state found from 39 collinear starts. On the structure relaxed from parallel spins, rougher runs with fewer k-points give the states these energies in meV per magnetic atom, by the share of pairs that are opposed: parallel, 0; none of V1–V3 at 3.05 Å, all of V1–V1 at 3.21 Å, all of V3–V3 at 3.36 Å and none of V2–V3 at 3.64 Å, +1.9; none of V3–V3 at 3.36 Å and all of V2–V3 at 3.64 Å (0.7 μB on only 2/3 of the V), +16.8. With each relaxed and with the full k-points, the best other state lies 1.1 meV per magnetic atom higher. The list leaves out further states, from +17.2 up. The atoms that count as magnetic here are 2/3 of the V.", "Band gap (LAK): none, as the valence and conduction bands overlap, by at least 0.61 eV. The density of states at the Fermi level, averaged over about 0.1 eV, is 0.17 per eV per atom. Its spin polarisation is 100%, in favour of the majority spin. It is a half-metal: the minority spin has a gap of 2.72 eV, with the Fermi level 2.04 eV above the gap's lower edge."]}, "run_times": {"this_calculation": ["VASP, LAK single point, 2 runs (19 atoms, light settings): 11 min (80 k-points) and 17 min (24 k-points, spin-polarised) on 4 vCPUs (AMD EPYC).", "VASP, LAK single point, 43 runs (spin-polarised): from 5.0 min (19 atoms, 80 k-points, light settings) to 89 min (38 atoms, 48 k-points, light settings) on 16 vCPUs, summing to 18 h.", "VASP, LAK single point, 3 runs (38 atoms, 144 k-points, spin-polarised): 52 to 69 min each on 32 vCPUs (AMD EPYC), summing to 2.9 h.", "The learned potential PET-OMat, finite-difference Hessian to precondition DFT's relaxation, 9 runs: from 9 s (19 atoms) to 19 s (38 atoms) on 4 vCPUs, summing to 2.2 min.", "VASP, LAK relaxation, 2 runs (19 atoms, 108 k-points, spin-polarised): 33 min (6 steps) and 34 min (5 steps) on 16 vCPUs.", "VASP, LAK relaxation, 7 runs (spin-polarised): from 32 min (19 atoms, 225 k-points, 4 steps) to 1.9 h (38 atoms, 144 k-points, 4 steps) on 32 vCPUs, summing to 7.6 h.", "VASP, LAK single point with band energies (19 atoms, 288 k-points, bands at 263 k-points, spin-polarised): 62 min on 32 vCPUs (AMD EPYC).", "Together these used 678 vCPU-hours."]}}